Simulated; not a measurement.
{"what": "The passage of one Ga atom through monolayer 1T-HfSe₂ with two Se vacancies, one in each face and as close as they can be.", "series": ["Metals through monolayer 1T-HfSe₂ with two Se vacancies, one in each face and as close as they can be (the metal changes)", "Ga through openings in monolayer 1T-HfSe₂ (the opening changes)", "Ga through sheets with two chalcogen vacancies, one in each face and as close as they can be (the sheet changes)"], "method": "Plane-wave PAW DFT in our DFT code, with a smooth cutoff about 450 eV, Gaussian smearing of 0.01 eV, a dipole correction and a search for lower electronic states at each minimum and top. Structures, and every value that names no other method, are from r²SCAN+rVV10 on Γ alone, at its own lattice constant. The values of HSE06+rVV10, rev-vdW-DF2, RPBE are single points at those structures, and not their own minima or saddles. HSE06's rVV10 has our DFT code's own fitted damping. RPBE has no dispersion. Each value under energies includes the change that r²SCAN+rVV10 gave on a Γ-centred 3×3 k-mesh. The periodic cell is neutral, with one guest, and the sheet free-standing, with no substrate, metal film or field. Energies are static, with no zero-point or thermal terms, and with collinear spin and no spin–orbit coupling.", "search": "The learned potential PET-MAD-S 1.6 proposed the structures: it dropped the atom on up to ten spots of each face (or of one, where they're alike) and put it at 16 random places in the sheet, all within 3.5 Å of the defect's middle, and relaxed 4 ways through, of which 2 had their minima relaxed in DFT. The minima and tops given here were then relaxed in r²SCAN+rVV10, with every atom free and the cell fixed, the tops by a climbing elastic band. The atom was also dropped into the widest channel in r²SCAN+rVV10 itself. The path is the lowest over all those hops, which may be joined through copies by symmetry. Hops that looked far lower than the highest weren't climbed. No path was tried on which the atom stays behind in place of one of the sheet's, so a lower route may exist. The landings and the path were chosen on the coarser k-mesh. In choosing the deepest minimum, one more within 0.15 eV of the lowest was also compared on the finer one.", "lab_check": "The barriers are unchecked, as we found no measured one for a metal's passage through a known opening. Against related measurements, mostly on supported sheets or bulk crystals, r²SCAN+rVV10 missed two of our marks. Taking a top under the free atom's energy plus 0.3 eV as passable, it gave 4 of 5 reported outcomes (3 of them inferred with DFT's help), but not the only one that was blocked, Au at bilayer silica. For K on graphene it gave a binding 46% (0.46 eV) stronger, and a height just over 7% lower, than those on graphite, against marks of 25% and 7%. It met our marks on 6 bond lengths in graphene's holes (1.2% off on average; 4 are EXAFS fits of N-doped carbon powders) and on adatoms' sites and magnetism (5 of 6 right, but not Co's site).", "known_errors": "The search can miss a lower path or minimum. A second one, with other random starts and twice the effort, moved 5 of 58 random cases' barriers by over 0.1 eV: one down by 0.4 eV (53%), and four up by 8 to 14%. Another learned potential led DFT to a barrier over 0.1 eV lower in 2 of 27 (by 4 to 5%), and to such a deeper minimum in 1 of 28 (by 7% of its binding). Cells about twice as large moved 10 barriers by 0.05 eV on average (1.5% of their mean, but 45% of the smallest), and their binding energies by up to 7%, though the cases that depend most on the k-mesh weren't among them. In 4 cases VASP, on the same structures, differed by up to 0.02 eV in the barrier (at most 8%) and up to 0.13 eV in the binding energy (29% of that one).", "definitions": "A minimum counts if the guest has pulled none of the sheet's atoms from its place and lies within 4.3 Å of the defect's axis, or else only where no other was found. A landing is the lowest such one that an atom dropped from that side relaxed into, which can lie within the sheet, or at which the proposed paths stopped at over 2.1 Å from the middle on that side, if the way from there has the same top. A barrier is the path's top over that landing, so it leaves out the energy to get away again afterwards. The binding energy is the free atom's and the empty sheet's, less that of the deepest minimum that counts, which needn't lie on the path. A height is over the sheet's middle plane, as that lies about the atom. The solid metal is α-Ga.", "doubts": ["Some of these results are doubtful; see the notes after them."], "empty_sheet": {"cell": "Hf16Se30", "unstrained_lattice_constant_A": 3.755, "faces_are_alike": true, "widest_straight_channel_radius_to_the_nuclei_A": 2.28, "cell_moment_muB": {"r²SCAN+rVV10": 2.0, "HSE06+rVV10": 2.0, "rev-vdW-DF2": 2.0, "RPBE": 2.0}, "about_the_moments": "On the finer k-mesh r²SCAN+rVV10 gives the cell 1.78 μB, so these moments, and the splitting of any levels, come partly from the coarser one.", "highest_filled_and_lowest_empty_level_from_the_upper_vacuum_eV": {"r²SCAN+rVV10": [-4.89, -4.8], "HSE06+rVV10": [-4.94, -4.68]}, "about": "This is the lowest form that was found from starts near the plain cut. One whose atoms have hopped to other sites could be lower.", "largest_move_as_the_opening_relaxed_A": 0.4}, "free_atom_moment_muB": {"r²SCAN+rVV10": 1.0, "HSE06+rVV10": 1.0, "rev-vdW-DF2": 1.0, "RPBE": 1.0}, "outcome": "In r²SCAN+rVV10 the cell's moment is 3 μB at the upper landing and 1 at the top, so the barrier assumes that the spin changes freely on the way. In r²SCAN+rVV10 the opening holds the atom 0.5 eV more tightly than the perfect sheet does, so getting away costs more than passing.", "energies": {"barrier_from_above_eV": {"r²SCAN+rVV10": 0.14, "HSE06+rVV10": 0.09, "rev-vdW-DF2": 0.24, "RPBE": 0.42}, "binding_energy_eV": {"r²SCAN+rVV10": 2.65, "HSE06+rVV10": 2.65, "rev-vdW-DF2": 2.4, "RPBE": 1.89}, "top_over_the_free_atom_eV": {"r²SCAN+rVV10": -2.51, "HSE06+rVV10": -2.56, "rev-vdW-DF2": -2.16, "RPBE": -1.47}, "deepest_minimum_over_the_solid_metal_eV": {"r²SCAN+rVV10": 0.38}, "top_over_the_solid_metal_eV": {"r²SCAN+rVV10": 0.52}, "deepest_minimum_over_an_adatom_on_the_perfect_sheet_eV": {"r²SCAN+rVV10": -0.48, "HSE06+rVV10": -0.46, "rev-vdW-DF2": -0.15, "RPBE": -0.11}, "top_over_an_adatom_on_the_perfect_sheet_eV": {"r²SCAN+rVV10": -0.34, "HSE06+rVV10": -0.36, "rev-vdW-DF2": 0.09, "RPBE": 0.32}}, "agreement": {"barrier_from_above": "The 4 functionals span 0.33 eV (236% of r²SCAN+rVV10's value), and agree on the sign.", "binding_energy": "The 4 functionals span 0.76 eV (29% of r²SCAN+rVV10's value), and agree on the sign.", "top_over_the_free_atom": "The 4 functionals span 1.09 eV (43% of r²SCAN+rVV10's value), and agree on the sign."}, "landing_from_above": {"height_A": 1.55, "nearest_neighbours_A": {"Se": [2.63, 2.63], "Hf": [2.71, 2.71]}, "guest_hirshfeld_moment_muB": 0.02, "guest_bader_charge_e": -0.25, "largest_move_of_a_sheet_atom_A": 0.26, "cell_moment_muB": {"r²SCAN+rVV10": 3.0, "HSE06+rVV10": 3.0, "rev-vdW-DF2": 3.0, "RPBE": 3.0}, "about_the_moments": "On the finer k-mesh r²SCAN+rVV10 gives the cell 0.55 μB, so these moments, and the splitting of any levels, come partly from the coarser one.", "highest_filled_and_lowest_empty_level_from_the_upper_vacuum_eV": {"r²SCAN+rVV10": [-4.94, -4.79], "HSE06+rVV10": [-4.98, -4.66]}}, "top_of_the_path": {"height_A": 0.02, "nearest_neighbours_A": {"Hf": [2.58, 2.59]}, "guest_hirshfeld_moment_muB": 0.33, "guest_bader_charge_e": -0.46, "largest_move_of_a_sheet_atom_A": 0.5, "cell_moment_muB": {"r²SCAN+rVV10": 1.0, "HSE06+rVV10": 3.0, "rev-vdW-DF2": 1.0, "RPBE": 1.0}, "about_the_moments": "On the finer k-mesh r²SCAN+rVV10 gives the cell 0.11 μB, so these moments, and the splitting of any levels, come partly from the coarser one.", "highest_filled_and_lowest_empty_level_from_the_upper_vacuum_eV": {"r²SCAN+rVV10": [-5.05, -4.87], "HSE06+rVV10": [-5.09, -4.77]}, "energy_of_bending_the_sheet_alone_eV": 0.73}, "path": {"about": "From above to below, in r²SCAN+rVV10, without the finer mesh. Energies count from the landing from above, and the images' include the smearing's entropy.", "steps": [{"minimum_eV": 0.0, "height_A": 1.55, "nearest_neighbours_A": {"Se": [2.63, 2.63], "Hf": [2.71, 2.71]}}, {"hop": "a copy of another by symmetry", "top_eV": 0.05, "images_height_A": [1.55, 1.48, 1.37, 1.27, 1.19], "images_eV": [0.0, 0.03, 0.04, 0.05, 0.05], "images_cell_moment_muB": [3.0, 1.0, 1.0, 1.0, 1.0]}, {"minimum_eV": 0.05, "height_A": 1.19, "nearest_neighbours_A": {"Hf": [2.68, 2.68]}}, {"hop": "a copy of another by symmetry", "top_eV": 0.19, "images_height_A": [1.22, 0.83, 0.02, -0.75, -1.02, -1.55], "images_eV": [0.05, 0.1, 0.19, 0.07, 0.06, 0.0], "images_cell_moment_muB": [1.0, 1.0, 1.0, 1.0, 1.0, 3.0]}, {"minimum_eV": 0.0, "height_A": -1.55, "nearest_neighbours_A": {"Se": [2.63, 2.63], "Hf": [2.71, 2.71]}}], "crosses_this_far_from_the_axis_A": 0.1, "higher_paths_tops_eV": [0.23]}, "structures": {"about": "Cartesian positions in Å, from r²SCAN+rVV10, of the guest and of 24 of the sheet's atoms about its way.", "cell": [[15.019, 0.0, 0.0], [-7.51, 13.007, 0.0], [0.0, 0.0, 17.0]], "empty": ["Hf -1.10 1.91 0.00", "Hf -2.87 4.96 0.00", "Se -0.92 3.84 1.60", "Se -2.86 2.72 -1.60", "Hf 2.87 -4.96 0.00", "Hf 1.10 -1.91 0.00", "Se 2.86 -2.72 1.60", "Se 0.92 -3.84 -1.60", "Hf 3.10 1.79 -0.24", "Se 4.64 0.57 1.47", "Se 2.68 -0.51 -1.49", "Hf 0.95 4.90 -0.06", "Se 2.81 3.73 1.47", "Se 0.90 2.58 -1.49", "Hf 4.72 -1.63 -0.06", "Se 4.85 2.80 -1.69", "Se -4.85 -2.80 1.69", "Hf -4.72 1.63 0.06", "Se -2.68 0.51 1.49", "Se -4.64 -0.57 -1.47", "Hf -0.95 -4.90 0.06", "Hf -3.10 -1.79 0.24", "Se -0.90 -2.58 1.49", "Se -2.81 -3.73 -1.48"], "landing_from_above": ["Ga -0.29 -0.17 1.58", "Hf -1.11 1.82 -0.07", "Hf -2.85 4.94 0.00", "Se -0.92 3.78 1.55", "Se -2.91 2.72 -1.61", "Hf 2.85 -4.94 0.00", "Hf 1.02 -1.88 -0.07", "Se 2.81 -2.69 1.55", "Se 0.90 -3.88 -1.61", "Hf 3.05 1.76 -0.20", "Se 4.62 0.55 1.49", "Se 2.68 -0.52 -1.52", "Hf 0.94 4.91 -0.06", "Se 2.79 3.72 1.49", "Se 0.89 2.58 -1.52", "Hf 4.72 -1.64 -0.06", "Se 4.81 2.78 -1.64", "Se -4.74 -2.74 1.63", "Hf -4.72 1.62 0.05", "Se -2.82 0.55 1.70", "Se -4.59 -0.55 -1.51", "Hf -0.95 -4.90 0.05", "Hf -2.92 -1.68 0.17", "Se -0.93 -2.72 1.70", "Se -2.77 -3.70 -1.51"], "top_of_the_path": ["Ga -0.02 -0.05 0.01", "Hf -1.41 2.11 0.25", "Hf -2.93 5.03 0.07", "Se -0.98 4.06 1.81", "Se -3.02 2.79 -1.54", "Hf 2.92 -5.03 -0.07", "Hf 1.44 -2.15 -0.28", "Se 3.02 -2.80 1.55", "Se 0.97 -4.10 -1.83", "Hf 2.96 1.63 -0.19", "Se 4.60 0.49 1.50", "Se 2.96 -0.59 -1.69", "Hf 0.91 4.87 0.10", "Se 2.80 3.65 1.53", "Se 0.72 2.52 -1.29", "Hf 4.84 -1.67 -0.07", "Se 4.72 2.75 -1.61", "Se -4.71 -2.75 1.62", "Hf -4.84 1.67 0.09", "Se -2.96 0.60 1.69", "Se -4.61 -0.48 -1.49", "Hf -0.91 -4.87 -0.12", "Hf -2.96 -1.62 0.19", "Se -0.72 -2.52 1.27", "Se -2.81 -3.64 -1.54"]}, "notes_on_the_results": {"doubts": ["The finer k-mesh moved r²SCAN+rVV10's barrier from 0.19 to 0.14 eV, so it probably depends on the cell's size too. On that mesh the guest leaves a band partly filled, which at this coverage costs an energy that a lone atom wouldn't pay."]}, "run_times": ["relaxation with r²SCAN+rVV10 in our DFT code (3 atoms): 8 s on 8 vCPUs (AMD EPYC).", "starting structures, relaxed by the learned potential PET-MAD-S 1.6 (46 atoms): 51 s on 4 vCPUs (AMD EPYC).", "r²SCAN+rVV10 relaxations in our DFT code, with searches for lower electronic states, 23 runs (46 to 47 atoms): 120 to 1,277 s each on 16 vCPUs (AMD EPYC, AMD EPYC 9755, Intel Xeon).", "a search for resting places and paths, by the learned potential PET-MAD-S 1.6 (47 atoms): 196 s on 8 vCPUs (AMD EPYC).", "r²SCAN+rVV10 climbing elastic band in our DFT code, with a search for lower electronic states at its top, 4 runs (47 atoms): 986 to 5,300 s each on 16 vCPUs (AMD EPYC, Intel Xeon).", "single points in our DFT code, with searches for lower electronic states, by r²SCAN+rVV10, rev-vdW-DF2, RPBE, 5 runs (1 to 47 atoms): 396 to 1,773 s each on 16 vCPUs (AMD EPYC, AMD EPYC 9755).", "HSE06+rVV10 single point in our DFT code, started from r²SCAN+rVV10's, with searches for lower electronic states, 2 runs (47 atoms): 43 to 64 s each on one H100.", "single points in our DFT code, with searches for lower electronic states, by r²SCAN+rVV10 (46 atoms): 458 s on 16 vCPUs (Intel Xeon).", "HSE06+rVV10 single point in our DFT code, started from r²SCAN+rVV10's, with searches for lower electronic states, 2 runs (1 to 46 atoms): 32 to 49 s each on one H200.", "r²SCAN+rVV10 relaxation of the solid metal in our DFT code (4 atoms): 25 s on 8 vCPUs (AMD EPYC)."]}